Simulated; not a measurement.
{"formula": "C14H10O2N4", "space_group": "P-1", "property": "refractive index and optical absorption", "method": {"name": "r²SCAN+rVV10 by independent particles, moved to HSE06's gap, without excitons, local fields, phonons or spin–orbit coupling", "program": "dft", "known_error": "In our tests on three crystals of molecules or rare-gas atoms the refractive index was 6 to 9% too high, partly because their relaxed cells are denser than the measured ones."}, "notes": ["Local fields, which are strong in a molecule or a molecular ion, would lower the index most along its bonds, and can halve the birefringence, though they hardly changed a carbonate's.", "The onsets rest on HSE06's gap, which is too narrow in such crystals, and leave out excitons, which lower a real edge and so take back much of that error, or reverse it. In our two tests, that gap lay 0.3 and 0.4 eV above the measured edge of absorption.", "Coordinates of k are in the reciprocal axes of the conventional cell.", "The remaining notes are on the crystal's structure and ground state.", "In a crystal of molecules, the gap in r²SCAN+rVV10 was typically 35 to 45% narrower than by G₀W₀ in our tests."], "values": {"refractive_index_at_long_wavelengths": 1.81, "electronic_permittivity": 3.29, "refractive_index_at_589_nm": 1.87, "refractive_index_at_589_nm_by_polarisation": {"at 10° from b": 1.66, "at 27° from a": 1.91, "at 35° from c": 2.01}, "birefringence_at_long_wavelengths": 0.316, "birefringence_at_589_nm": 0.347, "abbe_number": 22, "onset_of_direct_absorption_at_1_per_μm_eV": 4.13, "onset_above_band_gap_eV": 0.15, "onset_of_direct_absorption_at_10_per_μm_eV": 4.44, "direct_absorption_at_589_nm_per_μm": 0, "efficiency_of_an_ideal_solar_cell_0.5_μm_thick_by_direct_absorption_percent": 0.0}, "structure": {"cell": {"a": 5.83, "b": 6.36, "c": 8.048, "alpha": 72.55, "beta": 88.55, "gamma": 81.89}, "sites": [["C", "2i", 0.0614, 0.2765, 0.0959], ["C", "2i", 0.136, 0.6593, 0.0102], ["C", "2i", 0.1946, 0.4373, 0.1044], ["C", "2i", 0.1916, 0.2416, 0.6277], ["C", "2i", 0.3897, 0.309, 0.377], ["C", "2i", 0.398, 0.1864, 0.7218], ["C", "2i", 0.3987, 0.7484, 0.5298], ["H", "2i", 0.0249, 0.2395, 0.6907], ["H", "2i", 0.1127, 0.1048, 0.1729], ["H", "2i", 0.2455, 0.7792, 0.02], ["H", "2i", 0.2342, 0.7406, 0.5964], ["H", "2i", 0.3994, 0.1408, 0.863], ["O", "2i", 0.401, 0.3768, 0.2012], ["N", "2i", 0.1874, 0.3031, 0.4534], ["N", "2i", 0.3968, 0.809, 0.3574]], "relaxed_in": "r²SCAN+rVV10", "starting_structure": "a measured one from the Crystallography Open Database"}, "ground_state": {"method": "r²SCAN+rVV10", "program": "dft", "energy_above_hull_meV_per_atom": 297, "magnetic_order": "none"}, "notes_on_the_results": {"notes": ["Every transition is moved up by 0.90 eV, which makes the least direct gap 4.12 eV, as in HSE06. The band gap in HSE06 is 3.98 eV, and without phonons nothing is absorbed between the two.", "The transition across r²SCAN+rVV10's least direct gap, at the zone-boundary point k = (0.5, 0, 0), is weak: its Kane energy 2|p|²/m is 0.23 eV, as a mean over polarisations. The first transition at that point whose mean Kane energy is 1 eV or more lies 1.15 eV higher.", "Some polarisation reaches 1 per μm at 4.12 eV, and at 4.43 eV all of them do, a spread of 0.30 eV. The first polarisation lies at 46° from a and the last at 50° from c, 86° apart.", "Up to 11 eV, the mean ε₂, smoothed by 0.1 eV, has 5 peaks, of which the lowest in energy and the most prominent are 3.6 at 5.5 eV, 4.0 at 6.1 eV, 3.5 at 6.6 eV and 2.9 at 7.8 eV.", "The remaining notes are on the crystal's structure and ground state.", "Its volume ends 7% smaller than in the measured structure from which it began. The calculation leaves out thermal and zero-point expansion."]}, "run_times": {"this_property": ["HSE06 single point with band energies (30 atoms, 24 k-points, bands at 4 k-points): 15 s on 16 vCPUs (AMD EPYC).", "r²SCAN+rVV10 single point with independent-particle optics (30 atoms, 72 k-points, 36-point k-mesh for the optics, 120 bands, k·p interpolation between the k-points): 19 s on 16 vCPUs (AMD EPYC).", "r²SCAN+rVV10 single point with independent-particle optics (30 atoms, 72 k-points, 1 k-point for the optics, 42 empty bands): 16 s on 16 vCPUs (AMD EPYC).", "Together these used 13 vCPU-minutes."]}}